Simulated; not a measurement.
{"formula": "LaPdSbO6", "space_group": "P-31c", "property": "refractive index and optical absorption", "method": {"name": "r²SCAN by independent particles, moved to HSE06's gap, without excitons, local fields, phonons or spin–orbit coupling", "program": "dft", "known_error": "In our tests on 54 crystals with direct gaps over 1.2 eV, it missed the refractive index measured below the gap by 3% on average, while Abbe numbers were about a quarter too high, and absorption near the edge was often only half the measured."}, "notes": ["If p, d or f levels of Sb form a band edge, spin–orbit coupling mixes them, which can brighten a weak or forbidden transition, though not one that parity forbids. r²SCAN misplaces the f levels of La, so the transitions from or to them are unreliable.", "If this gap lies between the filled and the empty d levels of Pd, excitations within that shell can absorb light far below it.", "The onsets share the error of HSE06's gap. We have no test on such crystals, and in our tests on nine compounds of Pd, Pt or Ir without moments, none an oxide, fluoride or chloride, HSE06 missed the measured gap by 0.3 eV on average, either way.", "Coordinates of k are in the reciprocal axes of the conventional cell.", "The remaining notes are on the crystal's structure and ground state.", "In our tests on compounds of Rh, Ir, Pd, Pt or Au with oxygen or a halogen, the gap in r²SCAN was typically 30 to 50% narrower than HSE06's, which may itself be too wide."], "structure": {"cell": {"a": 5.232, "c": 10.473}, "sites": [["La", "2b", 0, 0, 0], ["Pd", "2c", "1/3", "2/3", 0.25], ["Sb", "2d", "2/3", "1/3", 0.25], ["O", "12i", 0.0012, 0.3673, 0.6446]], "relaxed_in": "r²SCAN", "starting_structure": "a guess, made by putting other elements into another crystal's structure, and relaxing or resizing it with learned potentials"}, "values": {"refractive_index_at_long_wavelengths": 2.16, "electronic_permittivity": 4.65, "refractive_index_at_589_nm": 2.24, "refractive_index_at_589_nm_by_polarisation": {"across c": 2.29, "along c": 2.15}, "birefringence_at_long_wavelengths": 0.116, "birefringence_at_589_nm": 0.139, "abbe_number": 18, "onset_of_direct_absorption_at_1_per_μm_eV": 3.69, "onset_above_band_gap_eV": 0.07, "onset_of_direct_absorption_at_10_per_μm_eV": 3.89, "direct_absorption_at_589_nm_per_μm": 0, "efficiency_of_an_ideal_solar_cell_0.5_μm_thick_by_direct_absorption_percent": 0.6}, "ground_state": {"method": "r²SCAN", "program": "dft", "energy_above_hull_meV_per_atom": 0, "magnetic_order": "none"}, "notes_on_the_results": {"notes": ["Every transition is moved up by 1.37 eV, which makes the least direct gap 3.64 eV, as in HSE06. That is also its band gap, to within 0.02 eV.", "The transition across r²SCAN's least direct gap, at a point near k = (0.54, −0.25, 0.42), is forbidden or nearly so: its Kane energy 2|p|²/m is under 0.01 eV. The first transition at that point whose mean Kane energy is 1 eV or more lies 2.01 eV higher.", "The polarisations' onsets lie close together: their spread, from where one reaches 1 per μm to where all do, is 0.04 eV.", "Up to 11 eV, the mean ε₂, smoothed, has peaks of 5.8 at 5.2 eV, 6.0 at 6.3 eV and 3.7 at 8.4 eV."]}, "run_times": {"this_property": ["HSE06 single point with band energies (18 atoms, 48 k-points, bands at 5 k-points): 37 s on 16 vCPUs (AMD EPYC).", "r²SCAN single point with independent-particle optics, 2 runs (18 atoms, 75 k-points): 18 s (1 k-point for the optics, 60 empty bands) and 6.3 min (88 empty bands) on 4 vCPUs (AMD EPYC).", "Together these used 36 vCPU-minutes."]}}